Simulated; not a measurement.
{"subject": "Diffusion of Zn along the Σ9 (114)[1-10] symmetric tilt boundary of Ir (fcc)", "series": ["Solutes and the host's own atoms diffusing along the Σ9 (114)[1-10] symmetric tilt boundary of Ir (fcc), in which the moving element changes", "Diffusion of Zn along grain boundaries of Ir (fcc), in which the boundary changes", "Diffusion of Zn along the Σ9 (114)[1-10] symmetric tilt boundary of metals, in which the host changes"], "method": "Plane-wave PAW r²SCAN, at a cutoff of 570 eV, with no spin–orbit coupling, zero-point energy, tunnelling or entropy. The periodic cell has 200 sites and one defect, 10.9 Å from its images. Its size is fixed, as are the atoms at its second boundary, 11.6 Å away. The perfect crystal's cell has 108 sites, and meshes that are about as dense. A learned potential proposed the defect's forms and the hops between them, some of several atoms at once, within about 4.5 Å of the boundary. An optimiser of ours then relaxed on r²SCAN's forces the forms that might be lowest, and the forms and saddles of the lowest routes, aiming at 0.03 eV/Å, on 4 k-points and with a Gaussian smearing of 0.25 eV. Those runs had no spin. It passed by those of the host's hops that the potential, corrected by the case's DFT results, put about 0.3 eV or more under their route's top. For some lesser hop it found only a path that stays under the route's top, and no saddle. Hops in which atoms pass from site to site in a ring round the cell were left out. Each relaxed hop was traced from end to end, in steps that move no atom by more than about 1 Å, so a short one may have no points but its ends and its top. No frequencies were calculated. Each energy is a single point on 21 k-points, with a search for lower electronic states, extrapolated from a smearing of 0.15 eV. There the program solves a few k-points and interpolates to the rest, and the search's trials take a coarser mesh. The other methods are such single points on r²SCAN's deciding structures, on 21 k-points, scaled to their own volume of Ir: PBEsol (330 eV, lengths × 0.9959) and RPBE (330 eV, lengths × 1.011). Lengths, charges and moments are r²SCAN's. A route is a chain of hops that carries Zn on without end, at least partly along the named direction, and its migration barrier is its highest point over that defect's lowest form. A guest and its vacancy or extra atom travel together, within about half the cell's width, so routes on which they part are left out. Each activation energy counts from the lowest state in its own cell, so where the boundary binds the mover it can have a higher one than the crystal and still carry more. An activation energy adds the cost of forming that defect from the lowest state of Zn in the same cell, with the host's atoms taken from or given to the perfect crystal.", "known_errors": "In random cases without a gap, a second search, twice as hard and on another potential, changed the easiest direction's value by 0.03 eV on average (2% of the mean value), and by over 0.1 eV in 4 of 32, and the other direction's by 0.02 eV on average (1% of the mean value), and by over 0.1 eV in 3 of 32. In tests, mostly of metals' grain boundaries, a new search in a cell of about twice the area changed the easiest direction's value by 0.15 eV on average (8% of the mean value), and by over 0.1 eV in 7 of 12, and the other direction's by 0.13 eV on average (6% of the mean value), and by over 0.1 eV in 3 of 11. One ordered boundary or interface at 0 K isn't a real one, which is more disordered and has many routes.", "lab_check": "This sort missed its lab check, of activation energies in metals. Differences between guests in one metal were off by 0.41 eV, or 148% of their measured size. Differences between metals' self-diffusion were off by 0.50 eV, or 54% of their measured size. Most guests' measurements are of the triple product, which includes segregation, and were compared with the route's top over the guest in the perfect crystal. The median of three of our higher-energy boundaries stood for a polycrystal. Each was taken in its easiest direction, though a real polycrystal needs the harder ones too.", "clean_boundary": {"method": "r²SCAN", "crystal": "fcc", "sigma": 9, "disorientation_deg": 38.94, "energy_J_m2": 1.63, "excess_volume_A": 0.31, "work_of_separation_J_m2": 4.76, "roomiest_hole_radius_A": 2.07, "roomiest_hole_radius_in_the_bulk_A": 1.92, "repeat_in_coincidence_cells": 1, "found_by": "A search of 18,417 trials on interatomic potentials, ranked by the learned PET-MAD, varied the grains' slide, the boundary's number of atoms and its repeat, at the crystal's composition. r²SCAN relaxed the lowest candidates, and this is the lowest of those that ended soundly, or the simplest that ties with it. Another form lies within 3% of its energy."}, "in_the_perfect_crystal": [{"defect": "Zn on a site", "searched": {"PET-MAD": {"starts": 5, "forms": 1}, "r²SCAN": {"forms": 1}}, "forms": [{"form": "A", "Zn": {"neighbours_A": {"Ir": [2.72, 2.72, 2.72, 2.72, 2.72, 2.72, 2.72, 2.72, 2.72, 2.72, 2.72, 2.72]}, "next_atom_beyond_those_A": 3.83, "Voronoi_volume_A3": 14.3, "from_the_nearest_Ir_site_A": 0.0, "Bader_charge_e": 0.7}, "over_the_lowest_form_eV": {"r²SCAN": 0.0}}], "lowest_form_over_the_lowest_state_of_Zn_here_eV": {"r²SCAN": 0.0, "PBEsol": 0.0, "RPBE": 0.0}}, {"defect": "Zn in place of Ir, with one Ir vacancy", "searched": {"PET-MAD": {"starts": 20, "forms": 5, "paths": 12}, "r²SCAN": {"forms": 4, "paths": 2, "further_tops_looked_at": 1}}, "forms": [{"form": "A", "Zn": {"neighbours_A": {"Ir": [2.71, 2.71, 2.71, 2.71, 2.72, 2.72, 2.73, 2.74, 2.74, 2.74, 2.75, 2.78]}, "next_atom_beyond_those_A": 3.8, "Voronoi_volume_A3": 14.4, "from_the_nearest_Ir_site_A": 0.03, "Bader_charge_e": 0.71}, "emptiest_Ir_site_before_it_was_emptied": {"neighbours_A": {"Ir": [2.72, 2.72, 2.72, 2.72, 2.72, 2.72, 2.72, 2.72, 2.72, 2.72, 2.72, 2.72]}, "next_atom_beyond_those_A": 3.84, "Voronoi_volume_A3": 14.2}, "nearest_atom_to_that_site_now_A": 2.65, "Zn_to_that_A": 5.4, "over_the_lowest_form_eV": {"r²SCAN": 0.0}}, {"form": "B", "Zn": {"neighbours_A": {"Ir": [2.66, 2.66, 2.66, 2.66, 2.71, 2.71, 2.79, 2.79, 2.79, 2.79, 2.85]}, "next_atom_beyond_those_A": 3.7, "Voronoi_volume_A3": 15.7, "from_the_nearest_Ir_site_A": 0.14, "Bader_charge_e": 0.67}, "emptiest_Ir_site_before_it_was_emptied": {"neighbours_A": {"Ir": [2.72, 2.72, 2.72, 2.72, 2.72, 2.72, 2.72, 2.72, 2.72, 2.72, 2.72, 2.72]}, "next_atom_beyond_those_A": 3.84, "Voronoi_volume_A3": 14.2}, "nearest_atom_to_that_site_now_A": 2.58, "Zn_to_that_A": 2.58, "over_the_lowest_form_eV": {"r²SCAN": 0.04}}, {"form": "C", "Zn": {"neighbours_A": {"Ir": [2.71, 2.71, 2.72, 2.72, 2.72, 2.72, 2.73, 2.73, 2.73, 2.73, 2.74, 2.74]}, "next_atom_beyond_those_A": 3.83, "Voronoi_volume_A3": 14.3, "from_the_nearest_Ir_site_A": 0.01, "Bader_charge_e": 0.69}, "emptiest_Ir_site_before_it_was_emptied": {"neighbours_A": {"Ir": [2.72, 2.72, 2.72, 2.72, 2.72, 2.72, 2.72, 2.72, 2.72, 2.72, 2.72, 2.72]}, "next_atom_beyond_those_A": 3.84, "Voronoi_volume_A3": 14.2}, "nearest_atom_to_that_site_now_A": 2.67, "Zn_to_that_A": 4.71, "over_the_lowest_form_eV": {"r²SCAN": 0.06}}], "lowest_form_over_the_lowest_state_of_Zn_here_eV": {"r²SCAN": 1.63, "PBEsol": 1.88, "RPBE": 1.54}, "main_hops": [{"hop": 1, "between_forms": ["B", "B"], "atoms_that_move_A": [["Zn", 2.44]], "Zn_at_the_top": {"neighbours_A": {"Ir": [2.44, 2.44, 2.44, 2.44]}, "next_atom_beyond_those_A": 2.99, "Voronoi_volume_A3": 17.7, "Bader_charge_e": 0.65}, "top_over_its_two_ends_eV": {"r²SCAN": [0.55, 0.55]}, "top_over_the_lowest_form_eV": {"r²SCAN": 0.59}}, {"hop": 2, "between_forms": ["B", "B"], "atoms_that_move_A": [["Ir", 2.71]], "Ir_at_the_top": {"neighbours_A": {"Ir": [2.46, 2.5, 2.52, 2.84, 2.84, 3.0, 3.01], "Zn": [2.46]}, "next_atom_beyond_those_A": 3.54, "Voronoi_volume_A3": 17.8, "Bader_charge_e": -0.02}, "top_over_its_two_ends_eV": {"r²SCAN": [2.43, 2.43]}, "top_over_the_lowest_form_eV": {"r²SCAN": 2.48}}], "lowest_route_in_any_direction": {"hops_in_a_repeat": 4, "repeat_A": 2.72, "highest_hop": 2, "migration_barrier_eV": {"r²SCAN": 2.48, "PBEsol": 2.56, "RPBE": 2.33}}}, {"defect": "Zn as an interstitial, or on a site beside an interstitial Ir atom", "not_calculated": "The learned potential put this defect's forms, and any routes that it found, over 1 eV above another's."}], "at_the_boundary": [{"defect": "Zn on a site", "searched": {"PET-MAD": {"starts": 35, "forms": 19}, "r²SCAN": {"forms": 4}}, "forms": [{"form": "A", "Zn": {"height_A": 0.44, "neighbours_A": {"Ir": [2.57, 2.57, 2.61, 2.61, 2.66, 2.67, 2.77, 2.78, 2.99, 2.99, 3.02]}, "next_atom_beyond_those_A": 3.49, "Voronoi_volume_A3": 15.2, "from_the_nearest_Ir_site_A": 0.12, "Bader_charge_e": 0.64}, "over_the_lowest_form_eV": {"r²SCAN": 0.0}}, {"form": "B", "Zn": {"height_A": 2.06, "neighbours_A": {"Ir": [2.65, 2.71, 2.71, 2.73, 2.73, 2.83, 2.84, 2.84, 2.87, 2.87, 2.92]}, "next_atom_beyond_those_A": 3.43, "Voronoi_volume_A3": 16.2, "from_the_nearest_Ir_site_A": 0.15, "Bader_charge_e": 0.72}, "over_the_lowest_form_eV": {"r²SCAN": 0.05}}], "lowest_form_over_the_lowest_state_of_Zn_here_eV": {"r²SCAN": 0.0, "PBEsol": 0.0, "RPBE": 0.0}}, {"defect": "Zn in place of Ir, with one Ir vacancy", "searched": {"PET-MAD": {"starts": 292, "forms": 298, "paths": 860}, "r²SCAN": {"forms": 43, "paths": 32, "further_tops_looked_at": 25}}, "forms": [{"form": "A", "Zn": {"height_A": 0.45, "neighbours_A": {"Ir": [2.54, 2.55, 2.6, 2.61, 2.65, 2.66, 2.76, 2.84, 3.0, 3.02, 3.03]}, "next_atom_beyond_those_A": 3.48, "Voronoi_volume_A3": 15.2, "from_the_nearest_Ir_site_A": 0.13, "Bader_charge_e": 0.63}, "emptiest_Ir_site_before_it_was_emptied": {"height_A": 2.72, "neighbours_A": {"Ir": [2.61, 2.61, 2.64, 2.65, 2.65, 2.66, 2.66, 2.66, 2.72, 2.72, 2.84]}, "next_atom_beyond_those_A": 3.71, "Voronoi_volume_A3": 14.2}, "nearest_atom_to_that_site_now_A": 2.44, "Zn_to_that_A": 4.68, "over_the_lowest_form_eV": {"r²SCAN": 0.0}}, {"form": "B", "Zn": {"height_A": 1.66, "neighbours_A": {"Ir": [2.69, 2.69, 2.73, 2.78, 2.78, 2.84, 2.84, 3.1, 3.1, 3.3, 3.3]}, "next_atom_beyond_those_A": 3.44, "Voronoi_volume_A3": 18.6, "from_the_nearest_Ir_site_A": 0.97, "Bader_charge_e": 0.71}, "emptiest_Ir_site_before_it_was_emptied": {"height_A": 1.62, "neighbours_A": {"Ir": [2.61, 2.61, 2.63, 2.63, 2.68, 2.68, 2.7, 2.72, 2.72, 2.77, 2.77]}, "next_atom_beyond_those_A": 3.67, "Voronoi_volume_A3": 14.3}, "nearest_atom_to_that_site_now_A": 1.83, "Zn_to_that_A": 1.83, "over_the_lowest_form_eV": {"r²SCAN": 0.01}}, {"form": "C", "Zn": {"height_A": 0.62, "neighbours_A": {"Ir": [2.56, 2.61, 2.62, 2.67, 2.7, 2.7, 2.8, 2.86, 2.89, 3.01]}, "next_atom_beyond_those_A": 3.64, "Voronoi_volume_A3": 16.6, "from_the_nearest_Ir_site_A": 0.15, "Bader_charge_e": 0.62}, "emptiest_Ir_site_before_it_was_emptied": {"height_A": 2.72, "neighbours_A": {"Ir": [2.61, 2.61, 2.64, 2.65, 2.65, 2.66, 2.66, 2.66, 2.72, 2.72, 2.84]}, "next_atom_beyond_those_A": 3.71, "Voronoi_volume_A3": 14.2}, "nearest_atom_to_that_site_now_A": 2.46, "Zn_to_that_A": 2.46, "over_the_lowest_form_eV": {"r²SCAN": 0.27}}, {"form": "D", "Zn": {"height_A": 2.54, "neighbours_A": {"Ir": [2.53, 2.62, 2.64, 2.66, 2.68, 2.71, 2.72, 2.8, 2.85, 2.88]}, "next_atom_beyond_those_A": 3.67, "Voronoi_volume_A3": 16.1, "from_the_nearest_Ir_site_A": 0.23, "Bader_charge_e": 0.62}, "emptiest_Ir_site_before_it_was_emptied": {"height_A": 0.51, "neighbours_A": {"Ir": [2.61, 2.61, 2.61, 2.61, 2.69, 2.69, 2.72, 2.72, 2.87, 2.87, 2.93]}, "next_atom_beyond_those_A": 3.62, "Voronoi_volume_A3": 15.0}, "nearest_atom_to_that_site_now_A": 2.4, "Zn_to_that_A": 2.4, "over_the_lowest_form_eV": {"r²SCAN": 0.44}}, {"form": "E", "Zn": {"height_A": 0.58, "neighbours_A": {"Ir": [2.73, 2.73, 2.74, 2.74, 2.75, 2.76, 2.76, 2.76, 2.78, 2.78]}, "next_atom_beyond_those_A": 3.27, "Voronoi_volume_A3": 16.0, "from_the_nearest_Ir_site_A": 0.12, "Bader_charge_e": 0.65}, "emptiest_Ir_site_before_it_was_emptied": {"height_A": 1.7, "neighbours_A": {"Ir": [2.61, 2.61, 2.66, 2.69, 2.69, 2.72, 2.72, 2.72, 2.72, 2.87, 2.87, 2.89]}, "next_atom_beyond_those_A": 3.67, "Voronoi_volume_A3": 14.3}, "nearest_atom_to_that_site_now_A": 2.48, "Zn_to_that_A": 3.0, "over_the_lowest_form_eV": {"r²SCAN": 0.57}}, {"form": "F", "Zn": {"height_A": 1.52, "neighbours_A": {"Ir": [2.52, 2.62, 2.7, 2.75, 2.81, 2.82, 2.85, 2.86, 2.86, 2.9, 2.9]}, "next_atom_beyond_those_A": 3.5, "Voronoi_volume_A3": 16.5, "from_the_nearest_Ir_site_A": 0.22, "Bader_charge_e": 0.68}, "emptiest_Ir_site_before_it_was_emptied": {"height_A": 0.46, "neighbours_A": {"Ir": [2.56, 2.61, 2.61, 2.65, 2.72, 2.72, 2.72, 2.72, 2.77, 2.77, 2.93]}, "next_atom_beyond_those_A": 3.66, "Voronoi_volume_A3": 14.6}, "nearest_atom_to_that_site_now_A": 2.39, "Zn_to_that_A": 2.39, "over_the_lowest_form_eV": {"r²SCAN": 0.64}}, {"form": "G", "Zn": {"height_A": 2.65, "neighbours_A": {"Ir": [2.57, 2.57, 2.58, 2.66, 2.66, 2.74, 2.74, 2.74, 2.8, 2.8]}, "next_atom_beyond_those_A": 3.69, "Voronoi_volume_A3": 15.9, "from_the_nearest_Ir_site_A": 0.16, "Bader_charge_e": 0.61}, "emptiest_Ir_site_before_it_was_emptied": {"height_A": 0.78, "neighbours_A": {"Ir": [2.65, 2.67, 2.67, 2.69, 2.69, 2.72, 2.72, 2.83, 2.83, 2.84, 3.0]}, "next_atom_beyond_those_A": 3.8, "Voronoi_volume_A3": 15.6}, "nearest_atom_to_that_site_now_A": 2.64, "Zn_to_that_A": 2.68, "over_the_lowest_form_eV": {"r²SCAN": 1.01}}, {"form": "H", "Zn": {"height_A": 1.72, "neighbours_A": {"Ir": [2.57, 2.58, 2.67, 2.67, 2.69, 2.69, 2.72, 2.72, 2.73, 2.99, 3.0]}, "next_atom_beyond_those_A": 3.69, "Voronoi_volume_A3": 15.1, "from_the_nearest_Ir_site_A": 0.06, "Bader_charge_e": 0.63}, "emptiest_Ir_site_before_it_was_emptied": {"height_A": 0.57, "neighbours_A": {"Ir": [2.72, 2.72, 2.72, 2.72, 2.74, 2.74, 2.76, 2.76, 2.76, 2.76, 2.89]}, "next_atom_beyond_those_A": 3.39, "Voronoi_volume_A3": 15.4}, "nearest_atom_to_that_site_now_A": 2.65, "Zn_to_that_A": 2.84, "over_the_lowest_form_eV": {"r²SCAN": 1.14}}], "lowest_form_over_the_lowest_state_of_Zn_here_eV": {"r²SCAN": 1.09, "PBEsol": 1.31, "RPBE": 1.0}, "main_hops": [{"hop": 1, "between_forms": ["C", "D"], "atoms_that_move_A": [["Zn", 2.25]], "Zn_at_the_top": {"height_A": 1.64, "neighbours_A": {"Ir": [2.38, 2.44, 2.51, 2.56]}, "next_atom_beyond_those_A": 2.97, "Voronoi_volume_A3": 18.1, "Bader_charge_e": 0.62}, "top_over_its_two_ends_eV": {"r²SCAN": [0.6, 0.44]}, "top_over_the_lowest_form_eV": {"r²SCAN": 0.88}}, {"hop": 2, "between_forms": ["C", "C"], "atoms_that_move_A": [["Ir", 2.75]], "Ir_at_the_top": {"height_A": 2.31, "neighbours_A": {"Zn": [2.5], "Ir": [2.63, 2.67, 2.71, 2.71, 2.75, 2.83, 2.93, 3.06, 3.07]}, "next_atom_beyond_those_A": 3.48, "Voronoi_volume_A3": 17.3, "Bader_charge_e": -0.06}, "top_over_its_two_ends_eV": {"r²SCAN": [1.12, 1.12]}, "top_over_the_lowest_form_eV": {"r²SCAN": 1.39}}, {"hop": 3, "between_forms": ["G", "D"], "atoms_that_move_A": [["Ir", 2.83]], "Ir_at_the_top": {"height_A": 0.15, "neighbours_A": {"Ir": [2.51, 2.57, 2.6, 2.68, 2.75], "Zn": [2.7]}, "next_atom_beyond_those_A": 3.14, "Voronoi_volume_A3": 18.7, "Bader_charge_e": -0.03}, "top_over_its_two_ends_eV": {"r²SCAN": [0.44, 1.02]}, "top_over_the_lowest_form_eV": {"r²SCAN": 1.45}}, {"hop": 4, "between_forms": ["H", "E"], "atoms_that_move_A": [["Zn", 2.94]], "Zn_at_the_top": {"height_A": 1.26, "neighbours_A": {"Ir": [2.39, 2.4, 2.4, 2.4]}, "next_atom_beyond_those_A": 2.98, "Voronoi_volume_A3": 18.1, "Bader_charge_e": 0.61}, "top_over_its_two_ends_eV": {"r²SCAN": [0.81, 1.38]}, "top_over_the_lowest_form_eV": {"r²SCAN": 1.96}}, {"hop": 5, "between_forms": ["one that isn't listed", "one that isn't listed"], "atoms_that_move_A": [["Ir", 2.72]], "Ir_at_the_top": {"height_A": 0.68, "neighbours_A": {"Ir": [2.48, 2.53, 2.59, 2.6, 2.83, 2.89], "Zn": [2.79]}, "next_atom_beyond_those_A": 3.42, "Voronoi_volume_A3": 18.8, "Bader_charge_e": -0.0}, "top_over_the_lowest_form_eV": {"r²SCAN": 2.38}}, {"hop": 6, "between_forms": ["H", "F"], "atoms_that_move_A": [["Ir", 2.71]], "Ir_at_the_top": {"height_A": 0.26, "neighbours_A": {"Zn": [2.46], "Ir": [2.48, 2.54, 2.56, 2.65, 2.79]}, "next_atom_beyond_those_A": 3.17, "Voronoi_volume_A3": 18.4, "Bader_charge_e": -0.07}, "top_over_its_two_ends_eV": {"r²SCAN": [1.27, 1.78]}, "top_over_the_lowest_form_eV": {"r²SCAN": 2.42}}], "lowest_route_along_[1-10]": {"hops_in_a_repeat": 5, "repeat_A": {"[1-10]": 2.72, "[22-1]": 0.0}, "highest_hop": 3, "migration_barrier_eV": {"r²SCAN": 1.45, "PBEsol": 1.44, "RPBE": 1.36}}, "lowest_route_along_[22-1]": {"hops_in_a_repeat": 33, "repeat_A": {"[1-10]": 0.0, "[22-1]": 11.54}, "highest_hop": 6, "migration_barrier_eV": {"r²SCAN": 2.42, "PBEsol": 2.58, "RPBE": 2.27}}}, {"defect": "Zn as an interstitial, or on a site beside an interstitial Ir atom", "searched": {"PET-MAD": {"starts": 224, "forms": 92, "paths": 1106}, "r²SCAN": {"forms": 13, "paths": 12, "further_tops_looked_at": 15}}, "forms": [{"form": "A", "Zn": {"height_A": 0.68, "neighbours_A": {"Ir": [2.3, 2.36, 2.36, 2.44, 2.44, 2.59, 2.63, 2.64]}, "next_atom_beyond_those_A": 3.3, "Voronoi_volume_A3": 12.6, "from_the_nearest_Ir_site_A": 1.82, "Bader_charge_e": 0.48}, "over_the_lowest_form_eV": {"r²SCAN": 0.0}}, {"form": "B", "Zn": {"height_A": 0.63, "neighbours_A": {"Ir": [2.45, 2.49, 2.64, 2.64, 2.71, 2.74, 2.83, 2.95, 2.98, 2.99]}, "next_atom_beyond_those_A": 3.23, "Voronoi_volume_A3": 15.3, "from_the_nearest_Ir_site_A": 0.68, "Bader_charge_e": 0.66}, "Ir_atom_farthest_off_a_site": {"height_A": 1.35, "neighbours_A": {"Ir": [2.42, 2.43, 2.6, 2.6, 2.61, 2.64, 2.67, 2.68, 2.84]}, "next_atom_beyond_those_A": 3.66, "Voronoi_volume_A3": 14.3, "from_the_nearest_Ir_site_A": 1.47}, "Zn_to_that_A": 4.24, "host_atoms_well_off_their_sites": 3, "over_the_lowest_form_eV": {"r²SCAN": 0.26}}, {"form": "C", "Zn": {"height_A": 0.74, "neighbours_A": {"Ir": [2.32, 2.45, 2.45, 2.52, 2.55, 2.55, 2.71, 2.71, 2.86, 2.86]}, "next_atom_beyond_those_A": 3.38, "Voronoi_volume_A3": 13.1, "from_the_nearest_Ir_site_A": 0.7, "Bader_charge_e": 0.57}, "Ir_atom_farthest_off_a_site": {"height_A": 0.44, "neighbours_A": {"Zn": [2.32], "Ir": [2.44, 2.44, 2.5, 2.5, 2.66, 2.67, 2.67]}, "next_atom_beyond_those_A": 3.24, "Voronoi_volume_A3": 13.5, "from_the_nearest_Ir_site_A": 1.63}, "Zn_to_that_A": 2.32, "host_atoms_well_off_their_sites": 1, "over_the_lowest_form_eV": {"r²SCAN": 0.4}}, {"form": "D", "Zn": {"height_A": 0.41, "neighbours_A": {"Ir": [2.56, 2.59, 2.6, 2.62, 2.64, 2.78, 2.78, 2.87, 3.08, 3.1, 3.13, 3.17]}, "next_atom_beyond_those_A": 3.49, "Voronoi_volume_A3": 15.8, "from_the_nearest_Ir_site_A": 0.22, "Bader_charge_e": 0.66}, "Ir_atom_farthest_off_a_site": {"height_A": 0.54, "neighbours_A": {"Ir": [2.38, 2.4, 2.43, 2.46, 2.47, 2.72, 2.78, 2.79]}, "next_atom_beyond_those_A": 3.08, "Voronoi_volume_A3": 13.7, "from_the_nearest_Ir_site_A": 1.81}, "Zn_to_that_A": 3.08, "host_atoms_well_off_their_sites": 1, "over_the_lowest_form_eV": {"r²SCAN": 0.42}}, {"form": "E", "Zn": {"height_A": 0.35, "neighbours_A": {"Ir": [2.27, 2.28, 2.43, 2.46, 2.55, 2.68, 2.87, 2.87, 2.88]}, "next_atom_beyond_those_A": 3.21, "Voronoi_volume_A3": 13.4, "from_the_nearest_Ir_site_A": 1.6, "Bader_charge_e": 0.52}, "over_the_lowest_form_eV": {"r²SCAN": 0.61}}, {"form": "F", "Zn": {"height_A": 0.99, "neighbours_A": {"Ir": [2.37, 2.41, 2.46, 2.48, 2.5, 2.6, 2.73, 2.94, 3.06]}, "next_atom_beyond_those_A": 3.38, "Voronoi_volume_A3": 14.8, "from_the_nearest_Ir_site_A": 1.16, "Bader_charge_e": 0.59}, "Ir_atom_farthest_off_a_site": {"height_A": 0.47, "neighbours_A": {"Ir": [2.4, 2.49, 2.5, 2.51, 2.53, 2.7, 2.71, 2.73, 2.75, 2.98]}, "next_atom_beyond_those_A": 3.49, "Voronoi_volume_A3": 13.6, "from_the_nearest_Ir_site_A": 1.6}, "Zn_to_that_A": 3.62, "host_atoms_well_off_their_sites": 3, "over_the_lowest_form_eV": {"r²SCAN": 2.43}}], "lowest_form_over_the_lowest_state_of_Zn_here_eV": {"r²SCAN": 2.1, "PBEsol": 2.1, "RPBE": 2.04}, "main_hops": [{"hop": 1, "between_forms": ["B", "E"], "atoms_that_move_A": [["Ir", 1.32], ["Ir", 1.29], ["Ir", 1.15], ["Zn", 0.96]], "Zn_at_the_top": {"height_A": 0.5, "neighbours_A": {"Ir": [2.35, 2.4, 2.49, 2.56, 2.58, 2.75, 2.81]}, "next_atom_beyond_those_A": 3.09, "Voronoi_volume_A3": 14.7, "Bader_charge_e": 0.58}, "top_over_its_two_ends_eV": {"r²SCAN": [0.54, 0.19]}, "top_over_the_lowest_form_eV": {"r²SCAN": 0.8}}, {"hop": 2, "between_forms": ["A", "D"], "atoms_that_move_A": [["Ir", 2.77], ["Ir", 1.86], ["Zn", 1.61]], "Zn_at_the_top": {"height_A": 0.35, "neighbours_A": {"Ir": [2.42, 2.42, 2.45, 2.53, 2.56, 2.7, 2.71, 2.87, 3.01]}, "next_atom_beyond_those_A": 3.26, "Voronoi_volume_A3": 14.4, "Bader_charge_e": 0.57}, "top_over_its_two_ends_eV": {"r²SCAN": [2.58, 2.16]}, "top_over_the_lowest_form_eV": {"r²SCAN": 2.58}}, {"hop": 3, "between_forms": ["F", "C"], "atoms_that_move_A": [["Ir", 2.27], ["Ir", 1.64]], "Ir_at_the_top": {"height_A": 1.08, "neighbours_A": {"Zn": [2.46], "Ir": [2.48, 2.49, 2.5, 2.58, 2.72, 2.79, 2.79, 2.86]}, "next_atom_beyond_those_A": 3.47, "Voronoi_volume_A3": 15.3, "Bader_charge_e": -0.04}, "top_over_its_two_ends_eV": {"r²SCAN": [0.5, 2.54]}, "top_over_the_lowest_form_eV": {"r²SCAN": 2.94}}], "lowest_route_along_[1-10]": {"hops_in_a_repeat": 5, "repeat_A": {"[1-10]": 2.72, "[22-1]": 0.0}, "highest_hop": 1, "migration_barrier_eV": {"r²SCAN": 0.8, "PBEsol": 1.08, "RPBE": 0.73}}, "lowest_route_along_[22-1]": {"hops_in_a_repeat": 11, "repeat_A": {"[1-10]": 0.0, "[22-1]": 11.53}, "highest_hop": 3, "migration_barrier_eV": {"r²SCAN": 2.94, "PBEsol": 3.17, "RPBE": 2.69}}}], "result": {"in the perfect crystal": {"carried_in_r²SCAN_by": "Zn in place of Ir, with one Ir vacancy", "activation_energy_eV": {"r²SCAN": 4.11, "PBEsol": 4.43, "RPBE": 3.88}}, "along [1-10]": {"carried_in_r²SCAN_by": "Zn in place of Ir, with one Ir vacancy", "activation_energy_eV": {"r²SCAN": 2.54, "PBEsol": 2.75, "RPBE": 2.36}}, "along [22-1]": {"carried_in_r²SCAN_by": "Zn in place of Ir, with one Ir vacancy", "activation_energy_eV": {"r²SCAN": 3.5, "PBEsol": 3.89, "RPBE": 3.27}}, "segregation_energy_eV_negative_if_bound": {"r²SCAN": -0.47, "PBEsol": -0.53, "RPBE": -0.47}, "easiest_top_over_the_lowest_state_in_the_perfect_crystal_eV": {"r²SCAN": 2.07, "PBEsol": 2.22, "RPBE": 1.89}, "easiest_direction_less_the_perfect_crystal_eV": {"r²SCAN": -1.57, "PBEsol": -1.68, "RPBE": -1.52}, "agreement": "The methods agree on the sign. In r²SCAN, PBEsol and RPBE the activation energy is lower along the boundary. They span 0.16 eV, or 10% of the largest.", "with_the_segregation_energy_counted": {"about": "That difference plus the segregation energy is the change in the activation energy of the flux of Zn, while it's dilute and in equilibrium with the perfect crystal. A strongly bound one soon fills its sites, and then gains less.", "easiest_direction_less_the_perfect_crystal_eV": {"r²SCAN": -2.04, "PBEsol": -2.21, "RPBE": -1.99}, "agreement": "The methods agree on the sign. In r²SCAN, PBEsol and RPBE that flux has a lower activation energy along the boundary. They span 0.22 eV, or 10% of the largest."}, "log10_rates": {"about": "The common logarithm of (kT/h) exp(−E/kT), per second, with that activation energy as E. The prefactor is assumed, and entropies and correlation are left out, so it may be off by a few powers of ten.", "at_100_C": {"easiest direction": {"r²SCAN": -21.4, "PBEsol": -24.3, "RPBE": -19.0, "spread": 5.3}, "perfect crystal": {"r²SCAN": -42.6, "PBEsol": -46.9, "RPBE": -39.5, "spread": 7.4}}, "at_400_C": {"easiest direction": {"r²SCAN": -5.9, "PBEsol": -7.4, "RPBE": -4.5, "spread": 2.9}, "perfect crystal": {"r²SCAN": -17.6, "PBEsol": -20.0, "RPBE": -15.9, "spread": 4.1}}}}, "structures": {"of": "Zn in place of Ir, with one Ir vacancy, at the boundary, relaxed in r²SCAN", "cell_A": [[10.8752, 0.0, 0.0], [5.4376, 11.5349, 0.0], [0.0, 0.0, 23.2829]], "boundary_at_z_A": 11.64, "symbols": "Ir Ir Ir Ir Ir Ir Ir Ir Ir Ir Ir Ir Ir Ir Ir Ir Ir Ir Ir Ir Ir Ir Ir Ir Ir Ir Ir Ir Ir Ir Ir Ir Ir Ir Ir Ir Ir Ir Ir Ir Ir Ir Ir Ir Ir Ir Ir Ir Ir Ir Ir Ir Ir Ir Ir Ir Ir Ir Ir Ir Ir Ir Ir Ir Ir Ir Ir Ir Ir Ir Ir Ir Ir Ir Ir Ir Ir Ir Ir Ir Ir Ir Ir Ir Ir Ir Ir Ir Ir Ir Ir Ir Ir Ir Ir Ir Ir Ir Ir Ir Ir Ir Ir Ir Ir Ir Ir Ir Ir Ir Ir Ir Ir Ir Ir Ir Ir Ir Ir Ir Ir Ir Ir Ir Ir Ir Ir Ir Ir Ir Ir Ir Ir Ir Ir Ir Ir Ir Ir Ir Ir Ir Ir Ir Ir Ir Ir Ir Ir Ir Ir Ir Ir Ir Ir Ir Ir Ir Ir Ir Ir Ir Ir Ir Ir Ir Ir Ir Ir Ir Ir Ir Ir Ir Ir Ir Ir Ir Ir Ir Ir Ir Ir Ir Ir Ir Ir Ir Ir Ir Ir Ir Ir Ir Ir Ir Ir Ir Zn", "lowest_form_A": [[2.04, 9.46, 0.51], [0.68, 4.57, 0.57], [0.68, 0.23, 0.78], [0.68, 7.23, 1.7], [2.04, 2.5, 1.78], [2.04, 4.4, 21.48], [0.68, 8.8, 21.66], [2.04, 1.82, 22.41], [2.04, 6.69, 22.83], [4.76, 9.46, 0.51], [3.4, 4.57, 0.57], [3.4, 0.23, 0.78], [3.4, 7.23, 1.7], [4.76, 2.5, 1.78], [4.76, 4.4, 21.48], [3.4, 8.8, 21.66], [4.76, 1.82, 22.41], [4.76, 6.69, 22.83], [7.48, 9.46, 0.51], [6.12, 4.57, 0.57], [6.12, 0.23, 0.78], [6.12, 7.23, 1.7], [7.48, 2.5, 1.78], [7.48, 4.4, 21.48], [6.12, 8.8, 21.66], [7.48, 1.82, 22.41], [7.48, 6.69, 22.83], [10.2, 9.46, 0.51], [8.84, 4.57, 0.57], [8.84, 0.23, 0.78], [8.84, 7.23, 1.7], [10.2, 2.5, 1.78], [10.2, 4.4, 21.48], [8.84, 8.8, 21.66], [10.2, 1.82, 22.41], [10.2, 6.69, 22.83], [0.68, 9.69, 2.73], [2.04, 5.18, 2.89], [0.68, 0.72, 3.39], [2.04, 7.76, 3.97], [0.68, 3.27, 4.2], [2.04, 10.37, 4.9], [0.68, 5.83, 5.22], [2.04, 1.36, 5.64], [0.68, 8.43, 6.22], [2.04, 3.89, 6.48], [0.68, 10.96, 7.15], [2.04, 6.51, 7.5], [0.69, 1.95, 7.96], [2.04, 9.04, 8.53], [0.69, 4.54, 8.67], [2.04, 0.08, 9.48], [0.68, 7.12, 9.84], [2.07, 2.72, 10.11], [0.68, 9.7, 10.78], [0.68, 4.85, 11.2], [2.05, 6.96, 12.22], [2.02, 11.29, 12.43], [2.06, 4.32, 13.35], [0.68, 9.03, 13.43], [2.02, 1.85, 14.31], [0.68, 6.35, 14.53], [2.02, 10.84, 15.02], [0.68, 3.75, 15.58], [2.04, 8.28, 15.82], [0.68, 1.17, 16.51], [2.04, 5.69, 16.84], [0.67, 10.18, 17.25], [2.04, 3.1, 17.84], [0.69, 7.63, 18.09], [2.04, 0.57, 18.75], [0.68, 5.02, 19.12], [2.04, 9.58, 19.54], [0.68, 2.5, 20.16], [2.04, 6.96, 20.28], [0.68, 11.44, 21.07], [3.4, 9.69, 2.73], [4.76, 5.18, 2.89], [3.4, 0.72, 3.39], [4.76, 7.76, 3.97], [3.4, 3.27, 4.19], [4.76, 10.37, 4.9], [3.4, 5.83, 5.21], [4.76, 1.36, 5.64], [3.4, 8.44, 6.22], [4.76, 3.89, 6.47], [3.4, 10.97, 7.15], [4.75, 6.51, 7.5], [3.4, 1.95, 7.93], [4.76, 9.04, 8.53], [3.4, 4.57, 8.65], [4.76, 0.09, 9.44], [3.4, 7.11, 9.84], [4.75, 2.72, 10.05], [3.4, 9.68, 10.78], [3.41, 4.84, 11.2], [3.5, 2.08, 12.28], [4.76, 6.96, 12.21], [4.74, 11.24, 12.45], [4.76, 4.24, 13.37], [3.4, 9.01, 13.48], [3.41, 6.35, 14.52], [4.76, 10.82, 15.04], [3.42, 3.74, 15.58], [4.76, 8.26, 15.81], [3.41, 1.18, 16.46], [4.76, 5.69, 16.83], [3.4, 10.18, 17.26], [4.76, 3.09, 17.82], [3.4, 7.64, 18.1], [4.75, 0.56, 18.74], [3.4, 5.01, 19.12], [4.76, 9.58, 19.54], [3.4, 2.49, 20.15], [4.76, 6.96, 20.28], [3.39, 11.45, 21.04], [6.12, 9.69, 2.73], [7.48, 5.18, 2.89], [6.12, 0.72, 3.39], [7.48, 7.76, 3.96], [6.12, 3.27, 4.19], [7.48, 10.37, 4.9], [6.12, 5.84, 5.21], [7.48, 1.36, 5.64], [6.12, 8.43, 6.22], [7.48, 3.89, 6.47], [6.12, 10.97, 7.16], [7.48, 6.5, 7.51], [6.12, 1.95, 7.92], [7.48, 9.04, 8.53], [6.11, 4.56, 8.65], [7.48, 0.08, 9.46], [6.12, 7.13, 9.85], [7.46, 2.72, 10.06], [6.12, 9.7, 10.79], [6.12, 4.85, 11.2], [6.09, 2.06, 12.24], [7.47, 6.97, 12.22], [7.5, 11.26, 12.45], [7.47, 4.29, 13.35], [6.12, 9.05, 13.44], [7.5, 1.87, 14.38], [6.12, 6.34, 14.52], [7.49, 10.84, 15.03], [6.1, 3.74, 15.58], [7.48, 8.28, 15.82], [6.09, 1.18, 16.46], [7.47, 5.69, 16.84], [6.12, 10.18, 17.26], [7.47, 3.1, 17.84], [6.11, 7.64, 18.1], [7.47, 0.57, 18.74], [6.11, 5.01, 19.12], [7.48, 9.57, 19.54], [6.11, 2.49, 20.15], [7.48, 6.96, 20.28], [6.13, 11.44, 21.05], [8.84, 9.69, 2.73], [10.2, 5.18, 2.89], [8.84, 0.72, 3.4], [10.2, 7.76, 3.97], [8.84, 3.27, 4.19], [10.2, 10.38, 4.9], [8.84, 5.83, 5.21], [10.2, 1.36, 5.64], [8.84, 8.43, 6.22], [10.2, 3.89, 6.48], [8.84, 10.96, 7.15], [10.2, 6.5, 7.51], [8.84, 1.95, 7.93], [10.2, 9.03, 8.53], [8.82, 4.56, 8.65], [10.2, 0.09, 9.48], [8.83, 7.12, 9.84], [10.19, 2.74, 10.07], [8.85, 9.69, 10.78], [8.84, 4.84, 11.2], [8.78, 2.02, 12.15], [10.2, 6.96, 12.21], [10.19, 11.33, 12.44], [10.2, 4.34, 13.34], [8.84, 9.02, 13.44], [10.21, 1.85, 14.32], [8.83, 6.36, 14.53], [10.2, 10.85, 15.0], [8.84, 3.77, 15.6], [10.2, 8.29, 15.8], [8.84, 1.17, 16.52], [10.2, 5.71, 16.83], [8.84, 10.18, 17.25], [10.2, 3.1, 17.84], [8.83, 7.63, 18.09], [10.2, 0.57, 18.77], [8.84, 5.02, 19.12], [10.2, 9.58, 19.54], [8.84, 2.5, 20.16], [10.2, 6.96, 20.27], [8.84, 11.44, 21.07], [0.66, 1.96, 12.09]], "top_of_the_easiest_route_A": [[2.04, 9.46, 0.51], [0.68, 4.57, 0.57], [0.68, 0.23, 0.78], [0.68, 7.23, 1.7], [2.04, 2.5, 1.78], [2.04, 4.4, 21.48], [0.68, 8.8, 21.66], [2.04, 1.82, 22.41], [2.04, 6.69, 22.83], [4.76, 9.46, 0.51], [3.4, 4.57, 0.57], [3.4, 0.23, 0.78], [3.4, 7.23, 1.7], [4.76, 2.5, 1.78], [4.76, 4.4, 21.48], [3.4, 8.8, 21.66], [4.76, 1.82, 22.41], [4.76, 6.69, 22.83], [7.48, 9.46, 0.51], [6.12, 4.57, 0.57], [6.12, 0.23, 0.78], [6.12, 7.23, 1.7], [7.48, 2.5, 1.78], [7.48, 4.4, 21.48], [6.12, 8.8, 21.66], [7.48, 1.82, 22.41], [7.48, 6.69, 22.83], [10.2, 9.46, 0.51], [8.84, 4.57, 0.57], [8.84, 0.23, 0.78], [8.84, 7.23, 1.7], [10.2, 2.5, 1.78], [10.2, 4.4, 21.48], [8.84, 8.8, 21.66], [10.2, 1.82, 22.41], [10.2, 6.69, 22.83], [0.68, 9.69, 2.72], [2.04, 5.18, 2.89], [0.68, 0.71, 3.39], [2.04, 7.76, 3.97], [0.68, 3.26, 4.19], [2.04, 10.37, 4.9], [0.68, 5.83, 5.21], [2.03, 1.36, 5.63], [0.67, 8.44, 6.22], [2.03, 3.88, 6.47], [0.68, 10.97, 7.15], [2.03, 6.51, 7.49], [0.66, 1.95, 7.94], [2.03, 9.03, 8.53], [0.69, 4.54, 8.66], [2.05, 0.06, 9.39], [0.68, 7.11, 9.83], [1.99, 2.71, 10.12], [0.66, 9.69, 10.79], [0.68, 4.84, 11.2], [1.39, 0.69, 11.79], [2.04, 6.99, 12.2], [1.97, 11.32, 12.4], [2.05, 4.34, 13.35], [0.66, 9.02, 13.45], [0.68, 6.35, 14.52], [2.02, 10.83, 15.03], [0.68, 3.76, 15.56], [2.03, 8.27, 15.82], [0.69, 1.17, 16.49], [2.04, 5.69, 16.84], [0.68, 10.17, 17.26], [2.04, 3.09, 17.83], [0.68, 7.64, 18.1], [2.04, 0.56, 18.76], [0.68, 5.01, 19.12], [2.04, 9.58, 19.54], [0.68, 2.49, 20.15], [2.04, 6.96, 20.28], [0.68, 11.44, 21.05], [3.4, 9.69, 2.72], [4.76, 5.18, 2.89], [3.39, 0.72, 3.39], [4.76, 7.76, 3.97], [3.4, 3.27, 4.19], [4.76, 10.37, 4.89], [3.4, 5.83, 5.21], [4.75, 1.36, 5.64], [3.4, 8.44, 6.23], [4.75, 3.89, 6.47], [3.41, 10.97, 7.16], [4.76, 6.51, 7.5], [3.38, 1.96, 7.92], [4.76, 9.04, 8.54], [3.38, 4.56, 8.65], [4.75, 0.08, 9.47], [3.4, 7.11, 9.82], [4.76, 2.73, 10.02], [3.36, 9.66, 10.8], [3.39, 4.84, 11.19], [3.44, 2.24, 12.2], [4.75, 6.95, 12.2], [4.63, 11.24, 12.5], [4.76, 4.32, 13.37], [3.39, 9.02, 13.46], [4.78, 1.85, 14.37], [3.4, 6.36, 14.53], [4.77, 10.82, 15.03], [3.4, 3.77, 15.6], [4.75, 8.26, 15.83], [3.39, 1.17, 16.49], [4.76, 5.7, 16.85], [3.4, 10.18, 17.25], [4.76, 3.1, 17.84], [3.39, 7.64, 18.1], [4.76, 0.57, 18.76], [3.4, 5.02, 19.12], [4.77, 9.58, 19.53], [3.4, 2.49, 20.15], [4.76, 6.96, 20.28], [3.41, 11.44, 21.05], [6.12, 9.69, 2.73], [7.48, 5.18, 2.89], [6.12, 0.72, 3.4], [7.48, 7.76, 3.97], [6.12, 3.27, 4.19], [7.48, 10.37, 4.9], [6.12, 5.83, 5.21], [7.48, 1.36, 5.64], [6.11, 8.43, 6.22], [7.48, 3.89, 6.47], [6.12, 10.96, 7.15], [7.48, 6.51, 7.51], [6.11, 1.94, 7.92], [7.48, 9.04, 8.54], [6.11, 4.56, 8.64], [7.47, 0.08, 9.46], [6.12, 7.13, 9.84], [7.48, 2.73, 10.02], [6.13, 9.74, 10.84], [6.12, 4.86, 11.19], [6.1, 2.08, 12.15], [7.48, 7.01, 12.2], [7.48, 4.31, 13.35], [6.11, 8.99, 13.48], [7.47, 1.85, 14.37], [6.13, 6.36, 14.52], [7.46, 10.8, 14.99], [6.12, 3.78, 15.61], [7.49, 8.27, 15.79], [6.11, 1.16, 16.53], [7.48, 5.7, 16.84], [6.13, 10.18, 17.25], [7.48, 3.1, 17.84], [6.11, 7.63, 18.09], [7.49, 0.57, 18.75], [6.12, 5.02, 19.13], [7.48, 9.58, 19.54], [6.12, 2.49, 20.16], [7.48, 6.96, 20.28], [6.12, 11.44, 21.08], [8.83, 9.69, 2.73], [10.2, 5.18, 2.88], [8.84, 0.71, 3.39], [10.2, 7.76, 3.97], [8.84, 3.27, 4.19], [10.2, 10.37, 4.88], [8.84, 5.83, 5.21], [10.19, 1.36, 5.64], [8.83, 8.44, 6.22], [10.2, 3.89, 6.47], [8.85, 10.96, 7.14], [10.2, 6.51, 7.5], [8.84, 1.94, 7.93], [10.19, 9.03, 8.53], [8.85, 4.55, 8.65], [10.2, 0.09, 9.51], [8.83, 7.12, 9.84], [10.2, 2.73, 10.11], [8.81, 9.68, 10.8], [8.84, 4.84, 11.2], [8.78, 2.08, 12.14], [10.2, 6.97, 12.2], [10.11, 11.33, 12.4], [10.22, 4.3, 13.33], [8.84, 9.07, 13.43], [10.21, 1.83, 14.26], [8.84, 6.35, 14.52], [10.16, 10.84, 15.0], [8.85, 3.76, 15.59], [10.19, 8.28, 15.82], [8.86, 1.17, 16.5], [10.2, 5.7, 16.84], [8.82, 10.18, 17.25], [10.2, 3.1, 17.84], [8.84, 7.63, 18.09], [10.2, 0.57, 18.76], [8.84, 5.02, 19.13], [10.19, 9.58, 19.53], [8.84, 2.49, 20.16], [10.2, 6.96, 20.28], [8.84, 11.44, 21.07], [1.96, 1.77, 14.2]]}, "run_times": ["search for forms and paths on the learned potential PET-MAD, 26 runs (107 to 201 atoms): 2 to 1,626 s each on 8 vCPUs (AMD EPYC, Intel Xeon).", "search for forms and paths on the learned potential PET-MAD, 2 runs (199 to 201 atoms): 4,910 to 13,975 s each on 16 vCPUs (AMD EPYC, Intel Xeon).", "force constants on the learned potential PET-MAD, from which DFT's optimiser starts, 37 runs (199 to 201 atoms): 72 to 392 s each on 8 vCPUs (AMD EPYC, Intel Xeon).", "r²SCAN relaxations of forms, paths and saddles in the DFT code, 45 runs (199 to 201 atoms): 18 to 269 s each on one H100.", "r²SCAN single point, with a search for lower electronic states, in the DFT code, 31 runs (107 to 201 atoms): 41 to 100 s each on one H100.", "PBEsol stresses of the perfect crystal, for its lattice, in the DFT code (1 atoms): 5 s on 16 vCPUs (AMD EPYC).", "PBEsol single point, with a search for lower electronic states, in the DFT code, 11 runs (199 to 201 atoms): 29 to 44 s each on one H100.", "RPBE stresses of the perfect crystal, for its lattice, in the DFT code (1 atoms): 5 s on 16 vCPUs (AMD EPYC).", "RPBE single point, with a search for lower electronic states, in the DFT code, 11 runs (199 to 201 atoms): 31 to 42 s each on one H100.", "r²SCAN single point, with a search for lower electronic states, in the DFT code, 2 runs (108 to 200 atoms): 49 to 76 s each on one H200.", "PBEsol single point, with a search for lower electronic states, in the DFT code (200 atoms): 31 s on one H200.", "RPBE single point, with a search for lower electronic states, in the DFT code (200 atoms): 30 s on one H200.", "r²SCAN relaxations of forms, paths and saddles in the DFT code, 6 runs (107 to 108 atoms): 356 to 1,026 s each on 8 vCPUs (AMD EPYC 9755, Intel Xeon).", "PBEsol single point, with a search for lower electronic states, in the DFT code, 5 runs (107 to 108 atoms): 145 to 291 s each on 8 vCPUs (AMD EPYC, Intel Xeon).", "RPBE single point, with a search for lower electronic states, in the DFT code, 5 runs (107 to 108 atoms): 153 to 405 s each on 8 vCPUs (AMD EPYC, AMD EPYC 9755, Intel Xeon)."]}